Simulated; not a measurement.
{"defect": "Al in place of Hf", "place": "7.8 Å from the electrode's outer plane at interface 1, in the orthorhombic Hf₀.₅Zr₀.₅O₂", "stack": "orthorhombic Hf₀.₅Zr₀.₅O₂ between TiN(111) electrodes with 5.6 more O per nm²", "series": ["Al in place of the oxide's cation, in a stack of orthorhombic Hf₀.₅Zr₀.₅O₂ between TiN(111) electrodes with 5.6 more O per nm², by its depth", "Impurities in place of the oxide's cation in the middle of the oxide, in a stack of orthorhombic Hf₀.₅Zr₀.₅O₂ between TiN(111) electrodes with 5.6 more O per nm², by the element", "Al in place of the oxide's cation in the middle of the oxide, for orthorhombic Hf₀.₅Zr₀.₅O₂ between electrodes, by the electrode"], "model": "The clean cell has 374 atoms and an area of 160 Å², with sides of 15.2 and 10.5 Å. It repeats the electrode and the oxide with no vacuum, so it's a shorted capacitor with two interfaces, whose outer planes of metal are 18.1 Å apart. The electrode is 7 atomic planes of rock-salt TiN(111), ending in Ti. It's strained by +1.6% and +1.3% in the plane, to fit the oxide, which has r²SCAN's lattice. The oxide has 9 O atoms beyond its formula for each interface. Its interior is polarised across the layers, from interface 2 towards interface 1, and its planes of Hf and Zr alternate. From interface 1 to 2, its planes of 12 cations have 20, 24, 25, 24, 24, 24 and 21 O atoms before, between and after them. The oxide's first layer at interface 1 is polarised the other way, which makes a head-to-head wall about 5 Å in, with an extra O atom. The learned potential PET-MAD annealed its faces from 2200 K, with springs that kept the electrode whole and the layers from mixing. r²SCAN took the lowest of 3 such stacks, tried 14 local disturbances on it (none of the last round lowered it by over 0.06 eV), and relaxed its atoms and period. It is one model, and a real interface has many structures. The Zr atoms at the head-to-head wall can trap electrons, which then count in the charge state of a defect beside them.", "method": "Plane-wave PAW DFT, with waves that fade out about a cutoff of 510 eV and end at 561, a shifted 2×2×1 k-mesh and 0.2 eV of Gaussian smearing, extrapolated to none. The meta-GGA r²SCAN and the screened hybrid HSE06 each relaxed all the atoms, and the meta-GGA LAK is a single point on r²SCAN's structures. Each functional's last run had a search for lower electronic states, and a free spin unless a note says otherwise. A hybrid gives the oxide the widest gap of these, and is the least suited to the metal. The learned potential PET-MAD relaxed 13 starts at this site. r²SCAN relaxed 4 of the resulting forms, and then the lowest with its ions moved as for a higher and a lower charge. HSE06 began from r²SCAN's lowest, from any near rival of another charge, and with those moves if a level lay near the Fermi level. Before r²SCAN's lowest form was chosen, another learned potential relaxed 64 distortions of the best so far, which gave no new form to try. The lattice is the clean stack's. Every formation energy includes r²SCAN's step to a 4×4×1 mesh, which is −0.00 eV. The oxide's band edges are its bulk's in the same functional, lined up by the potential at its inner atoms. The cell is neutral, so any charge on the defect comes from the electrodes, whose Fermi level sets it. Every value is for this cell's 6.3 × 10¹³ defects per cm², with no correction to a lone defect. Inside the oxide that density favours smaller charges, lowers a positive defect's levels and raises a negative one's. No value has vibrations or temperature.", "known_errors": "Against 10 measured barriers for electrons, in stacks with stoichiometric interfaces, HSE06 was 1.34 eV off on average (42% of their size), mostly too low. That failed our check, as it did no better between like cases than predicting no change. Against 8 measured barriers for electrons, in stacks with oxidised interfaces, HSE06 was 0.80 eV off on average (25% of their size), mostly too low. That failed our check, as it did no better between like cases than predicting no change. A defect's shift of the barrier had the measured sign in 9 of 9 cases in HSE06, as a median over sites, though 7 of those medians were under 0.1 eV. No formation energy or size of a shift was checked. Where this model's barriers differ from a real gate's, a defect inside the oxide can take another charge there, and its energy differs by about its charge times that. In r²SCAN, doubling the cell's area (at one k-point) lowered the formation energies of charged defects inside the oxide by 0.07 to 0.21 eV in HfO₂ (four cases, averaging 3.5% of their mean size) and by 0.4 to 0.5 eV in SiO₂ (three, 23%). It moved two in amorphous Al₂O₃ by −0.1 and +0.7 eV, the second of which had rebuilt the small cell's glass, and two at an interface by up to 0.06 eV. A harder search, from other random starts, agreed within 0.02 eV in 22 of 23 sampled cases, and lowered one O vacancy in a glass by 1.4 eV (23%). Both used only PET-MAD. Further starts from another learned potential lowered 5 of 50 cases by over 0.1 eV, by a median of 0.4 eV (19%) and up to 4.8, and the method says whether this case had those. No search annealed, so a lower form can still be missed, above all in a glass.", "notes": ["In LAK and r²SCAN the oxide's inner atoms hold a little charge at the Fermi level, in the tails of the electrode's states or in states of their own.", "The clean oxide has filled states of its own in its gap, 1.1 eV under the Fermi level in r²SCAN.", "With a free spin HSE06 makes a false magnet of this electrode (0.19 μB on its average atom), so its values here have no spin."], "conventions": "A formation energy exchanges atoms with fcc Al and hcp Hf. A solid element has its r²SCAN structure and no spin, and a hybrid's energy for a metal is a doubtful zero. Edges and peaks count from the Fermi level, and the near atoms' places from the defect, with z rising through the oxide from interface 1 to 2. The barrier runs from the Fermi level to the oxide's conduction edge, and HSE06's is for its own relaxed stack. The bands' shift fades towards a far electrode because the two are shorted. A peak is one in the density of Kohn–Sham states on the oxide's atoms near the defect, between −5 and +2.8 eV, and isn't a charge transition level. An orbital of both spins that lay wholly on those atoms would count as two states. The defect's charge state counts from the clean site, and is inferred from the count of electrons, the spin and the electrode's gain of Bader electrons, where those agree. Other charge states are given if they were found within 0.7 eV in r²SCAN, or 0.35 in HSE06. The electrode's gain is a tenth to four fifths of the charge, since the oxide's polarisation offsets part of it, and its outer layer can take part.", "the_site_in_the_clean_stack_in_r²SCAN": [{"atom": "Hf234", "bonds_angstrom": ["O 2.06", "O 2.09", "O 2.10", "O 2.10", "O 2.11", "O 2.22", "O 2.25"], "bader_charge": 2.73}], "formation_energy_eV": {"HSE06": 1.11, "LAK": 0.92, "r²SCAN": 1.1}, "inferred_charge_state": {"HSE06": "−1", "LAK": "−1", "r²SCAN": "−1"}, "electron_barrier_of_the_clean_interface_eV": {"HSE06": 0.44, "LAK": 0.12, "r²SCAN": 0.15}, "agreement_of_the_functionals": {"formation_energy": "the same sign in all, with a spread of 0.19 eV, or 18% of its mean size"}, "relaxed_structure": {"HSE06": {"bonds_angstrom": {"Al375": {"O257": 1.88, "O222": 1.93, "O223": 1.94, "O248": 1.96, "O207": 1.96, "O244": 2.14}}, "largest_move_of_a_host_atom_angstrom": {"within 5 Å": 0.46, "beyond": 0.14}, "near_atoms_angstrom": {"Al375": [0.0, 0.0, 0.0], "O257": [0.93, -0.35, 1.6], "O222": [1.0, -1.49, -0.71], "O223": [1.23, 1.08, -1.06], "O248": [-1.03, 1.42, 0.87], "O207": [-1.25, -0.79, -1.28], "O244": [-1.38, -1.12, 1.19], "O212": [-1.38, 1.86, -1.76], "O260": [1.63, 2.26, 1.55], "Zr270": [-0.02, -2.15, 2.4], "Zr198": [0.22, -2.33, -2.37], "Zr267": [-2.39, 0.48, 2.31], "Hf231": [-2.4, -2.39, -0.09], "Zr271": [2.59, 0.48, 2.34], "Zr195": [-2.68, 0.26, -2.42], "Hf232": [-2.35, 2.76, -0.19], "Hf235": [2.68, -2.5, -0.2]}}, "r²SCAN": {"bonds_angstrom": {"Al375": {"O257": 1.88, "O222": 1.93, "O223": 1.94, "O248": 1.95, "O207": 1.96, "O244": 2.13}}, "largest_move_of_a_host_atom_angstrom": {"within 5 Å": 0.47, "beyond": 0.12}}}, "electrons": {"HSE06": {"oxide_edges_nearest_the_defect_in_the_clean_stack_eV": {"valence": -4.91, "conduction": 0.66}, "those_edges_as_the_layer_of_defects_shifts_them_eV": {"valence": -4.79, "conduction": 0.78}, "peaks_that_it_adds_in_that_gap": "none found", "bader_electrons_gained_by_the_electrode": -0.43, "bader_charges": {"Al375": 2.59, "O257": -1.45, "O222": -1.42, "O223": -1.47, "O248": -1.47, "O207": -1.46, "O244": -1.41}, "their_changes_from_the_clean_stack": {"O257": -0.09, "O222": -0.06, "O223": -0.08, "O248": -0.08, "O207": -0.08, "O244": -0.02}, "shift_of_the_oxide's_bands_eV_by_distance_from_that_interface": {"4 Å": 0.1, "6 Å": 0.12, "9 Å": 0.1, "12 Å": 0.09, "15 Å": 0.06}}, "LAK": {"oxide_edges_nearest_the_defect_in_the_clean_stack_eV": {"valence": -4.2, "conduction": 0.38}, "those_edges_as_the_layer_of_defects_shifts_them_eV": {"valence": -4.1, "conduction": 0.48}, "peaks_that_it_adds_in_that_gap": "none found", "bader_electrons_gained_by_the_electrode": -0.37, "bader_charges": {"Al375": 2.6, "O257": -1.45, "O222": -1.42, "O223": -1.47, "O248": -1.47, "O207": -1.46, "O244": -1.41}, "their_changes_from_the_clean_stack": {"O257": -0.09, "O222": -0.06, "O223": -0.08, "O248": -0.08, "O207": -0.08, "O244": -0.02}, "spin_on_the_near_atoms_muB": 0.0, "shift_of_the_oxide's_bands_eV_by_distance_from_that_interface": {"4 Å": 0.08, "6 Å": 0.1, "9 Å": 0.09, "12 Å": 0.07, "15 Å": 0.04}}, "r²SCAN": {"oxide_edges_nearest_the_defect_in_the_clean_stack_eV": {"valence": -4.06, "conduction": 0.39}, "those_edges_as_the_layer_of_defects_shifts_them_eV": {"valence": -3.96, "conduction": 0.49}, "peaks_that_it_adds_in_that_gap": "none found", "bader_electrons_gained_by_the_electrode": -0.36, "bader_charges": {"Al375": 2.6, "O257": -1.43, "O222": -1.4, "O223": -1.46, "O248": -1.46, "O207": -1.45, "O244": -1.39}, "their_changes_from_the_clean_stack": {"O257": -0.1, "O222": -0.07, "O223": -0.09, "O248": -0.09, "O207": -0.09, "O244": -0.03}, "spin_on_the_near_atoms_muB": 0.0, "shift_of_the_oxide's_bands_eV_by_distance_from_that_interface": {"4 Å": 0.08, "6 Å": 0.1, "9 Å": 0.09, "12 Å": 0.07, "15 Å": 0.04}}}, "run_times": ["search of the defect's forms with the learned potential PET-MAD (374 atoms): 472 s on 16 vCPUs (AMD EPYC).", "relaxation with r²SCAN, 7 runs (374 atoms): 123 to 2,149 s each on 32 vCPUs (AMD EPYC, Intel Xeon).", "single point with r²SCAN, 4 runs (374 atoms): 621 to 1,608 s each on 32 vCPUs (AMD EPYC).", "relaxations with a learned potential, and not DFT (374 atoms): 14 s on one shared H100.", "single point with HSE06, 4 runs (374 atoms): 130 to 2,319 s each on one H200.", "relaxation with HSE06 (374 atoms): 85 s on one H100.", "relaxation with HSE06 (374 atoms): 48 s on one H200.", "single point with LAK, 2 runs (374 atoms): 1,137 to 1,282 s each on 32 vCPUs (AMD EPYC)."]}